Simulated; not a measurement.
{"formula": "Ba6AgIn5", "space_group": "Cmmm", "property": "plasma frequency and Fermi velocity", "method": {"name": "r²SCAN", "program": "The DFT code and BoltzTraP2 26.3.1", "known_error": "In our tests on 28 metals, its plasma frequencies missed the measured ones by 13% in the median and were mostly too high, most of all in the magnets Fe and FeSn, at 1.7 and 2.6 times the measured."}, "notes": ["BoltzTraP2 interpolated the bands from 1463 irreducible k-points. The sums over the Fermi surface are at 300 K, without spin–orbit coupling. The plasma frequency is Drude's, unscreened. All electrons are taken to have one mean free path λ, which isn't calculated. Correlations that make electrons heavier are left out."], "structure": {"cell": {"a": 5.926, "b": 17.963, "c": 8.57}, "sites": [["Ba", "4k", 0, 0, 0.2439], ["Ba", "8n", 0, 0.3388, 0.25], ["Ag", "2b", 0.5, 0, 0], ["In", "2c", 0.5, 0, 0.5], ["In", "4i", 0, 0.1798, 0], ["In", "4j", 0, 0.1692, 0.5]], "relaxed_in": "r²SCAN", "starting_structure": "a calculated one from the Alexandria database"}, "values": {"plasma_frequency_eV": 3.06, "rms_fermi_velocity_1e5_m_per_s": 4.59, "resistivity_times_mean_free_path_1e-16_ohm_m2": 27.4, "lowest_plasma_frequency_eV": 2.99, "highest_plasma_frequency_eV": 3.12, "resistivity_times_mean_free_path_along_best_axis_1e-16_ohm_m2": 25.7, "resistivity_times_mean_free_path_along_worst_axis_1e-16_ohm_m2": 28.5}, "ground_state": {"method": "r²SCAN", "program": "dft", "energy_above_hull_meV_per_atom": 54, "magnetic_order": "none"}, "notes_on_the_results": {"notes": ["The plasma frequency is 3.12 eV along a, 3.08 along b and 2.99 along c, with a root mean square of 3.06. On their own k-mesh, these sums have 0.65 states per eV and atom at the Fermi level.", "The resistivity times λ is 25.7 × 10⁻¹⁶ Ω m² along a, 28.1 along b and 28.5 along c, with a harmonic mean of 27.4."]}, "run_times": {"this_property": ["r²SCAN single point with band energies, 9 runs (12 atoms, 120 k-points): from 11 s (bands at 37 k-points) to 91 s (bands at 1,463 k-points) on 16 vCPUs (AMD EPYC), summing to 5.7 min.", "BoltzTraP2, band interpolation and Boltzmann transport, 5 runs (12 atoms, 8 bands): from 3 s (37 irreducible k-points) to 12 s (1,463 irreducible k-points) on 4 vCPUs (AMD EPYC), summing to 26 s.", "Together these used 93 vCPU-minutes."]}}